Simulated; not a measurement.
{"formula": "NiSnTe", "space_group": "Pca2_1", "property": "Bader charges", "method": {"name": "r²SCAN, with Bader's analysis of the density", "program": "our DFT code", "known_error": "In our tests on over 100 crystals, our DFT code's and VASP's mean charges of an element differed by 0.01 e in the median, and by about 0.3 e at most, in perchlorates, where our DFT code's match a calculation with all the electrons."}, "notes": ["A Bader charge is not an oxidation state: in a salt it's usually smaller, and in an alloy it also counts how the atoms share the space.", "Our own script averages the atoms' charges, and gives any maximum of the density on a bond between two like atoms of a non-metal or metalloid to those atoms.", "Electrons between the atoms, as in an electride, count as an atom's unless the density has a maximum there.", "The values leave out spin–orbit coupling."], "structure": {"cell": {"a": 6.316, "b": 6.317, "c": 6.313}, "sites": [["Ni", "4a", 0.0034, 0.245, 0], ["Sn", "4a", 0.1376, 0.616, 0.1357], ["Te", "4a", 0.129, 0.124, 0.3679]], "relaxed_in": "r²SCAN", "starting_structure": "a calculated one from the Alexandria database"}, "values": {"mean_charges_e": {"Ni": -0.22, "Sn": 0.5, "Te": -0.28}, "mean_basin_volumes_Å3": {"Ni": 14.4, "Sn": 22.0, "Te": 26.6}}, "ground_state": {"method": "r²SCAN", "program": "our DFT code", "energy_above_hull_meV_per_atom": 48, "magnetic_order": "none"}, "notes_on_the_results": {"notes": ["The remaining notes are on the crystal's structure and ground state.", "Another structure of this formula, one built by analogy in space group Pbca, lies 43 meV per atom below the crystal."]}, "run_times": {"this_property": ["Our DFT code, r²SCAN single point with Bader charges (12 atoms, 360 k-points): 43 s on 16 vCPUs (Intel Xeon)."]}}